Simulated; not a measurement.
{"material": "amorphous Si₃₉Se₅₀Te₁₁", "family": "selector and phase-change alloys", "design": {"base": "Se", "second": "Si", "second_percent": 39, "third": "Te", "third_percent": 11, "fourth": null, "fourth_percent": 0}, "nominal_atomic_percent": {"Se": 50.0, "Si": 39.0, "Te": 11.0}, "method": "One cell of this glass, which learned potentials quenched from the melt and DFT then relaxed. One cell's values scatter about the glass's. The melts were cooled under a load, which was chosen to bring six trial glasses near their measured densities. So fast a quench leaves more disorder than a real glass has, and the composition may really crystallise or unmix. VASP then calculated the cells in r²SCAN+rVV10 at one k-point, without spin. A cell counts as relaxed if no force is over 0.15 eV/Å. A learned potential proposes how the ions follow a strain or a field, and directions in which it slides are pinned. That can leave one cell's modulus a fifth too high. The moduli are Voigt's averages, an upper bound. Neighbours are counted within 0.4 Å of the sum of their covalent radii but not across four-membered rings, and their means are over the atoms. The mean bond length averages each kind of bond's median. The formation energy is from the elements' crystals and molecules, whose runs had their own cutoff and k-meshes, with no correction. The electrons' responses are plain r²SCAN's. The spectrum is of independent electrons on a finer mesh, with the empty bands raised by HSE06's shift. Tauc's line is fitted where α is 100,000 to 400,000 per cm. The index is at 1550 nm, from that spectrum alone. The index leaves out the defects' absorption, below the Tauc gap or under 0.25 eV in r²SCAN. A nearly gapless cell's index can be a fifth from the others'.", "check_against_measurements": {"summary": "Against measurements on chalcogenide films and glasses, this method's mean error, and its root-mean-square error in a change, were: density 3% low and 4% (32 cases, and 1 with no value); Young's modulus 14% low and 20% (32 cases); index 7% high and 11% (18 cases); dielectric constant κ 4% high and 24% (8 cases, and 2 with no value); Tauc gap 22% low and 29% (27 cases). Over amorphous materials of all sorts, they were 1% high and 2% for 50 bond lengths, and 1% high and 13% for 53 coordination numbers. Between like materials the Tauc gap did no better than predicting no change. There were too few cases to judge dielectric constant κ. No formation energy or thermal conductivity was compared.", "properties": {"density": {"bar": "met", "least_change_taken_as_resolved": "10%"}, "Young's modulus": {"bar": "missed, with an error in a change of 20%, against a bar of 13% and 44% for predicting no change", "least_change_taken_as_resolved": "22%"}, "refractive index": {"bar": "missed, with an error in a change of 11%, against a bar of 3.5% and 22% for predicting no change", "least_change_taken_as_resolved": "13%"}, "mean bond length": {"bar": "missed, with an error in a change of 2.7% among films, against a bar of 2% and 22% for predicting no change", "least_change_taken_as_resolved": "4%"}, "mean coordination number": {"bar": "missed, with an error in a change of 13% (15% among films), against a bar of 10% and 69% for predicting no change", "least_change_taken_as_resolved": "17%"}}, "failed": {"Tauc gap, between like materials": "an error in a change of 29%, against a bar of 9% and 24% for predicting no change"}}, "atoms_in_the_cell": {"Se": 50, "Si": 39, "Te": 11}, "density_g_per_cm3": 3.277, "youngs_modulus_gpa": 14.562, "mean_coordination": 2.78, "mean_bond_length_angstrom": 2.339, "formation_energy_ev_per_atom": -0.284, "bulk_modulus_gpa": 10.362, "shear_modulus_gpa": 5.752, "failures": [], "structure_from_the_learned_potential": {"cubic_cell_side_angstrom": 14.716, "positions_angstrom": {"Se": [[13.112, 9.058, 1.445], [12.59, 8.555, 5.127], [9.81, 3.81, 13.56], [9.943, 13.352, 10.434], [7.015, 13.254, 0.391], [6.012, 0.385, 3.537], [14.052, 8.598, 10.441], [12.536, 12.196, 3.749], [7.399, 4.179, 7.826], [12.067, 6.409, 8.392], [9.149, 7.674, 6.676], [8.525, 1.853, 1.548], [4.932, 11.863, 3.118], [1.526, 9.845, 13.032], [7.146, 5.002, 4.368], [1.836, 0.694, 1.789], [5.042, 1.634, 0.107], [0.479, 14.045, 4.752], [9.955, 2.556, 10.032], [1.635, 8.27, 3.811], [9.199, 13.491, 3.515], [3.005, 7.775, 9.825], [0.744, 6.369, 14.671], [12.1, 4.703, 5.617], [9.294, 9.906, 3.923], [6.949, 4.051, 11.557], [10.199, 11.54, 0.755], [11.979, 5.656, 11.817], [4.72, 6.681, 6.447], [10.941, 1.688, 4.336], [0.561, 4.844, 10.233], [2.589, 11.143, 5.77], [6.49, 4.844, 0.807], [13.964, 3.245, 2.646], [10.549, 5.007, 2.475], [6.551, 7.093, 9.872], [0.732, 2.787, 6.06], [4.55, 10.874, 14.434], [12.425, 10.727, 12.865], [4.134, 7.314, 13.84], [3.931, 4.113, 9.402], [1.826, 14.309, 7.972], [5.141, 9.851, 7.728], [2.274, 14.253, 13.249], [8.156, 0.695, 12.817], [13.058, 0.75, 9.936], [1.259, 11.326, 2.123], [10.891, 0.226, 7.218], [10.649, 10.762, 7.453], [10.053, 8.058, 14.307]], "Si": [[3.511, 14.64, 0.439], [6.589, 0.513, 1.369], [13.547, 10.636, 5.153], [9.172, 9.25, 8.358], [14.074, 5.262, 8.32], [5.847, 4.648, 6.215], [10.512, 9.266, 5.764], [7.771, 13.337, 9.623], [13.658, 7.691, 14.399], [10.827, 0.495, 9.478], [11.338, 4.576, 0.37], [4.625, 9.979, 1.86], [4.497, 2.209, 3.405], [10.466, 11.625, 3.033], [9.686, 1.659, 14.174], [14.086, 9.169, 12.645], [7.146, 10.529, 8.573], [10.303, 0.521, 2.522], [12.075, 7.447, 10.399], [11.495, 9.809, 0.033], [1.125, 12.7, 6.511], [12.935, 1.151, 7.67], [2.118, 8.197, 14.553], [1.028, 10.432, 4.237], [11.74, 6.546, 13.909], [7.949, 2.069, 10.98], [4.996, 6.558, 1.132], [13.443, 3.404, 7.013], [2.379, 9.325, 1.912], [11.95, 3.621, 3.641], [0.271, 0.629, 6.602], [0.622, 0.474, 14.544], [5.588, 4.232, 2.859], [4.874, 7.728, 8.486], [4.873, 12.716, 1.007], [6.119, 4.863, 9.576], [12.925, 2.863, 0.639], [2.311, 5.754, 9.051], [11.658, 0.832, 0.572]], "Te": [[3.382, 5.485, 2.731], [13.264, 13.707, 14.689], [9.88, 8.669, 10.703], [6.881, 11.386, 10.941], [7.404, 12.648, 7.242], [4.281, 2.714, 5.88], [13.835, 11.572, 7.476], [6.346, 0.701, 9.679], [1.161, 6.249, 6.869], [14.621, 2.683, 13.537], [6.4, 8.311, 2.276]]}}, "structure_relaxed_by_dft": {"cubic_cell_side_angstrom": 14.839, "positions_angstrom": {"Se": [[13.184, 9.076, 1.472], [12.681, 8.684, 5.21], [9.785, 3.86, 13.668], [10.267, 13.561, 10.484], [7.01, 13.406, 0.475], [6.155, 0.496, 3.647], [14.175, 8.604, 10.586], [12.691, 12.229, 3.624], [7.496, 4.237, 7.908], [12.245, 6.363, 8.451], [9.236, 7.734, 6.705], [8.57, 1.893, 1.519], [4.923, 12.027, 3.203], [1.464, 9.896, 13.205], [7.186, 5.056, 4.418], [1.809, 0.891, 1.789], [5.078, 1.67, 0.169], [0.53, 14.124, 4.629], [10.192, 2.631, 10.268], [1.558, 8.338, 3.854], [9.312, 13.618, 3.465], [2.998, 7.762, 9.887], [0.763, 6.453, 0.068], [12.243, 4.808, 5.534], [9.364, 10.113, 4.128], [6.95, 3.93, 11.618], [10.205, 11.498, 0.798], [12.16, 5.623, 11.929], [4.859, 6.783, 6.572], [10.998, 1.737, 4.3], [0.596, 4.756, 10.166], [2.52, 11.197, 5.882], [6.461, 4.95, 0.917], [13.998, 3.253, 2.557], [10.625, 5.079, 2.43], [6.559, 7.061, 10.064], [0.684, 2.816, 5.85], [4.474, 11.053, 14.664], [12.497, 10.734, 13.013], [4.147, 7.444, 14.067], [3.988, 4.114, 9.482], [1.767, 14.536, 7.858], [5.187, 9.946, 8.086], [2.255, 14.374, 13.462], [8.181, 0.684, 12.867], [13.284, 0.906, 9.809], [1.216, 11.422, 2.207], [10.921, 0.41, 7.247], [10.803, 10.716, 7.742], [10.161, 8.027, 14.406]], "Si": [[3.509, 0.002, 0.519], [6.615, 0.55, 1.466], [13.615, 10.768, 5.179], [9.271, 9.178, 8.506], [14.258, 5.239, 8.254], [5.942, 4.713, 6.285], [10.616, 9.381, 5.914], [8.116, 13.41, 9.656], [13.759, 7.692, 14.567], [11.037, 0.628, 9.514], [11.369, 4.57, 0.326], [4.587, 10.13, 1.965], [4.44, 2.202, 3.438], [10.567, 11.718, 3.062], [9.678, 1.681, 14.249], [14.164, 9.167, 12.804], [7.293, 10.508, 8.752], [10.356, 0.561, 2.483], [12.251, 7.385, 10.47], [11.562, 9.814, 0.061], [1.094, 12.859, 6.467], [13.041, 1.219, 7.534], [2.123, 8.305, 14.76], [0.984, 10.501, 4.309], [11.863, 6.526, 14.012], [8.12, 2.055, 11.011], [4.989, 6.666, 1.246], [13.566, 3.451, 6.884], [2.362, 9.434, 1.993], [12.009, 3.67, 3.592], [0.22, 0.663, 6.416], [0.591, 0.525, 14.7], [5.552, 4.241, 2.972], [4.93, 7.754, 8.645], [4.852, 12.897, 1.099], [6.183, 4.844, 9.66], [12.926, 2.846, 0.578], [2.374, 5.733, 9.077], [11.667, 0.824, 0.506]], "Te": [[3.373, 5.579, 2.82], [13.333, 13.864, 14.838], [9.969, 8.436, 10.796], [7.285, 11.514, 11.09], [7.617, 12.577, 7.34], [4.26, 2.898, 5.923], [13.874, 11.813, 7.46], [6.764, 0.67, 9.446], [1.273, 6.26, 6.868], [14.616, 2.679, 13.594], [6.384, 8.467, 2.353]]}}, "run_times": ["melt and quench on a learned NEP in LAMMPS, and an anneal on PET-MAD-S 1.6, 6 runs (100 atoms): 926 to 1,283 s each on 4 vCPUs (AMD EPYC).", "r²SCAN+rVV10 relaxation in VASP, 6 runs (100 atoms): 409 to 8,945 s each on 16 vCPUs (AMD EPYC, Intel Xeon).", "r²SCAN response to a field in VASP, 4 runs (100 atoms): 1,078 to 2,800 s each on 16 vCPUs (AMD EPYC, Intel Xeon).", "r²SCAN+rVV10 force constants in VASP, 4 runs (100 atoms): 448 to 676 s each on 16 vCPUs (AMD EPYC, Intel Xeon).", "r²SCAN+rVV10 elastic constants in VASP, 6 runs (100 atoms): 820 to 2,094 s each on 16 vCPUs (AMD EPYC, Intel Xeon).", "HSE06 levels in VASP, 4 runs (100 atoms): 137 to 233 s each on 16 vCPUs (AMD EPYC, Intel Xeon).", "r²SCAN optical spectrum in VASP, 4 runs (100 atoms): 402 to 779 s each on 16 vCPUs (AMD EPYC, Intel Xeon)."]}